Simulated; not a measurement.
{"formula": "CsAgCl2", "space_group": "Cmcm", "property": "point defect", "of": {"defect": "Cs on Ag's site"}, "method": {"name": "r²SCAN+rVV10 supercell at one k-point, searched from several starting structures in PBEsol, corrected for its size, and set against HSE06's band edges", "program": "VASP 6.6.1, with our DFT code for the band edges and the permittivity, and pydefect 0.10.1 for the correction", "known_error": "This sort of defect wasn't checked systematically, but donors' levels deeper than 0.1 eV were 0.4 eV from measured ones on average, and anion vacancies' 0.6 eV, and localised holes were up to 0.8 eV too deep; formation energies were 0.5 eV off for Schottky and Frenkel pairs, nearly all in halides, and a like calculation of neutral oxygen vacancies was 0.8 eV off."}, "notes": ["Charges from +2 to −2 were calculated, in a supercell of 48 atoms whose images lie 11.2 Å apart. There, at one mean-value k-point, away from Γ, VASP relaxed 16 defect structures with PBEsol, and then, with r²SCAN+rVV10, the best at each charge that the defect held. A relaxation stops, often at its first step in the second functional, once it is predicted to gain under 4 meV more in the first or 8 meV in the second, and that gain is counted. One that runs out of steps may have up to 50 meV left. The size correction (after Kumagai and Oba) uses a static permittivity of 6.0 to 9.3 by axis.", "Cl₂ is taken as no richer than at 1000 K and 1 bar, and all else is at 0 K.", "An electron that might trap itself beside it wasn't sought. Only the nearest neighbours are listed, so longer bonds may be left out. HSE06 often makes so wide a gap too narrow, by a few tenths of an eV or, in the widest, by over 2 eV, so levels may lie further from one edge or both than is given, and one just inside the true gap may be missed. The edges' error also passes into the formation energies of charged states, and of those with a shallow or localised carrier.", "The remaining notes are on the crystal's structure and ground state.", "r²SCAN+rVV10 puts Cu's and Ag's filled d levels too high, so such a compound's gap is typically 1 to 2 eV too narrow, and can close."], "caution": "Some of these results are doubtful; see the notes after them.", "structure": {"cell": {"a": 4.348, "b": 19.109, "c": 5.576}, "sites": [["Cs", "4c", 0, 0.0838, 0.25], ["Ag", "4c", 0, 0.3007, 0.25], ["Cl", "4c", 0, 0.4325, 0.25], ["Cl", "4c", 0, 0.724, 0.25]], "relaxed_in": "r²SCAN+rVV10", "starting_structure": "a measured one from the Crystallography Open Database"}, "values": {"host_band_gap_eV": 3.79, "stable_charges": [1, 0], "transition_levels": [{"charges": "+1/0", "above_valence_band_eV": 0.68, "below_conduction_band_eV": 3.11, "kind": "hole localised at the defect"}], "formation_energy_with_fermi_level_at_valence_band_top_eV": {"+1": 0.77, "0": 1.45}, "formation_energy_with_fermi_level_in_mid_gap_eV": 1.45, "growth_for_these_energies": {"favours_the_defect": "most", "chemical_potentials_from_elements_at_0_K_eV": {"Cs": -3.29, "Ag": 0.0}, "in_equilibrium_with": ["solid CsCl from the Materials Project"]}, "opposite_growth": {"chemical_potentials_from_elements_at_0_K_eV": {"Cs": -3.53, "Ag": -0.15}, "in_equilibrium_with": ["solid AgCl from the Materials Project"], "adds_to_formation_energy_eV": 0.09}, "unpaired_electrons": {"+1": 1, "0": 0}, "capture_of_a_carrier": {"charge_before": 1, "captures": "electron", "zero_phonon_line_eV": 3.11, "relaxation_energy_eV": 0.89, "mean_phonon_energy_meV": 24, "huang_rhys_factor": null, "classical_barrier_to_nonradiative_capture_eV": 1.4, "emission_peak_if_radiative_eV": 2.22, "emission_width_at_300_K_eV": 0.52}}, "ground_state": {"method": "r²SCAN+rVV10", "program": "our DFT code", "energy_above_hull_meV_per_atom": 0, "magnetic_order": "none"}, "notes_on_the_results": {"notes": ["Aligned by the mean electrostatic potential, HSE06's valence-band top lies 0.69 eV below r²SCAN+rVV10's, and its conduction-band bottom 0.35 eV above r²SCAN+rVV10's, whose gap is 2.76 eV with the supercell's settings. Unless it is said below, a deep level stays put while those edges move, so its depth changes by that edge's shift.", "At the level (+1/0) the hole is localised on a single Ag (one with 5 Cl neighbours). Its energy is taken from the orbital that it empties, in the distorted cell with that orbital filled, since r²SCAN would spread it out, and moves with the valence-band top from r²SCAN to HSE06.", "At a charge of 0, it has 5 Cl at 2.99 to 3.12 Å, where Ag had 5 Cl at 2.52 to 2.83 Å. At a charge of +1 the defect has the localised hole. 56% of its orbital is on one Ag, with 37% in all on four Cl nearby. The Ag's 5 bonds to Cl, of 2.52 to 2.82 Å, change by between −0.38 and +0.26 Å. The Ag moves 0.31 Å relative to those neighbours.", "At a charge of +1 the defect can capture an electron from the conduction-band bottom, which frees 3.11 eV. The atoms then move, by 13.3 amu^½ Å in mass-weighted distance, and give 0.89 eV to phonons, so the emission peaks at 2.22 eV. Of that relaxation, 0.29 eV is the correction for the cell's size, mostly for the ions' polarisation beyond it. The motion and its forces are only those within the cell. By the forces that set off that motion, the phonons' mean energy is 24 meV, and so the Huang–Rhys factor is 37. That makes the band 0.34 eV wide at half its height in the cold, and 0.52 eV at 300 K. The two states' parabolas cross 1.4 eV up, which is the classical barrier to capture without light. Any error in HSE06's gap passes into these energies. Stiff modes rule the phonons' mean energy, and far softer ones the atoms' motion, so that Huang–Rhys factor can't be trusted. In our tests in GaN, this method's emission peaks were 0.15 to 0.9 eV too low.", "By this method a hole also traps itself in the perfect crystal, by 0.44 eV, so no more than the rest of its depth binds it to the defect."]}, "run_times": {"this_property": ["Our DFT code, r²SCAN single point, 2 runs (8 atoms): 7 s (40 k-points) and 11 s (160 k-points) on 4 vCPUs (AMD EPYC).", "Our DFT code, r²SCAN single point with band energies, 4 runs (8 atoms, 40 k-points): from 6 s (bands at 10 k-points) to 14 s (bands at 76 k-points) on 4 vCPUs (AMD EPYC), summing to 37 s.", "Our DFT code, HSE06 single point with band energies (8 atoms, 48 k-points, bands at 1 k-point): 39 s on 16 vCPUs (Intel Xeon).", "Our DFT code, r²SCAN single point with band energies (8 atoms, 100 k-points, bands at 4 k-points): 12 s on 4 vCPUs (Intel Xeon).", "Our DFT code, r²SCAN DFPT Γ-point phonons, permittivity and Born charges with their ground state (8 atoms, 40 k-points, further k-points of its own for the field's response): 38 s on 16 vCPUs (Intel Xeon).", "pydefect, finite-size charge corrections, 21 runs: 2 to 6 s each on 4 vCPUs, summing to 69 s.", "Its runs, timed or not, include those on the perfect crystal, and any on an element, but not those behind its hull of competing phases."]}}